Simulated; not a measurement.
{"formula": "NaBaEuSi3O9", "space_group": "P2_12_12_1", "property": "refractive index and optical absorption", "method": {"name": "r²SCAN by independent particles, moved to HSE06's gap, without excitons, local fields, phonons or spin–orbit coupling", "program": "dft", "known_error": "We have no test on magnets, and in our tests on 54 other crystals with direct gaps over 1.2 eV, it missed the refractive index measured below the gap by 3% on average."}, "notes": ["Spin–orbit coupling, which is left out, splits a partly filled f shell, and may change the gap and this spectrum markedly.", "The onsets share the error of HSE06's gap. We have no test on trivalent europium, whose empty 4f level may set the gap, and in our tests on three chalcogenides of divalent europium, whose gaps start from 4f levels, HSE06 was 1 to 1.5 eV narrower than the measured gap.", "Coordinates of k are in the reciprocal axes of the conventional cell.", "The remaining notes are on the crystal's structure and ground state.", "r²SCAN puts Eu's filled 4f levels too high, which narrows the gap of a compound of divalent Eu or closes it, and its volume can be 5% too small. It also binds trivalent Eu too weakly, by about 0.6 eV for each Eu atom beyond its usual error, in our test against measurement.", "Beside the open 4f shell of trivalent Ce, Eu or Yb, the gap in r²SCAN usually opens at the 4f levels, and was 4 to 8 times too narrow in our tests on five oxides.", "r²SCAN can choose the wrong magnetic order, or give one to a crystal that really has none."], "caution": "Some of these results are doubtful; see the notes after them.", "structure": {"cell": {"a": 5.662, "b": 11.47, "c": 12.515}, "sites": [["Na", "4a", 0.0684, 0.2146, 0.1072], ["Ba", "4a", 0.1028, 0.8832, 0.0811], ["Eu", "4a", 0.1147, 0.5301, 0.1388], ["Si", "4a", 0.0963, 0.1506, 0.8588], ["Si", "4a", 0.1025, 0.8022, 0.812], ["Si", "4a", 0.1018, 0.412, 0.8776], ["O", "4a", 0.0129, 0.5039, 0.964], ["O", "4a", 0.0347, 0.5571, 0.5679], ["O", "4a", 0.0878, 0.6786, 0.7424], ["O", "4a", 0.1051, 0.9024, 0.7158], ["O", "4a", 0.1099, 0.2768, 0.9275], ["O", "4a", 0.1285, 0.3126, 0.6143], ["O", "4a", 0.1399, 0.8771, 0.3184], ["O", "4a", 0.1488, 0.5609, 0.3216], ["O", "4a", 0.156, 0.1859, 0.377]], "relaxed_in": "r²SCAN", "starting_structure": "a measured one from the Crystallography Open Database"}, "values": {"refractive_index_at_long_wavelengths": 1.63, "electronic_permittivity": 2.65, "refractive_index_at_589_nm": 1.64, "refractive_index_at_589_nm_by_polarisation": {"along a": 1.65, "along b": 1.63, "along c": 1.65}, "birefringence_at_long_wavelengths": 0.015, "birefringence_at_589_nm": 0.017, "abbe_number": 60, "onset_of_direct_absorption_at_1_per_μm_eV": 3.79, "onset_above_band_gap_eV": 0.03, "onset_of_direct_absorption_at_10_per_μm_eV": 9.32, "direct_absorption_at_589_nm_per_μm": 0, "efficiency_of_an_ideal_solar_cell_0.5_μm_thick_by_direct_absorption_percent": 0.2}, "ground_state": {"method": "r²SCAN", "program": "dft", "energy_above_hull_meV_per_atom": 0, "magnetic_order": "ferromagnetic", "kind_of_order_is_decided_in_this_method": false}, "notes_on_the_results": {"notes": ["Every transition is moved up by 2.99 eV, which makes the least direct gap 3.76 eV, as in HSE06. That is also its band gap.", "The transition across r²SCAN's least direct gap, at the zone-boundary point k = (0.5, 0, 0.5), is forbidden or nearly so: its Kane energy 2|p|²/m is under 0.01 eV. No transition at that point up to 3.0 eV higher has a mean Kane energy of 1 eV.", "Some polarisation reaches 1 per μm at 3.77 eV, but from 4.06 to 4.36 eV none does, and only at 4.37 eV do they all. By axis, it is first reached at 3.77 eV along a, 4.37 eV along b and 3.83 eV along c. In between, the strongest absorption falls back to 0.00 per μm, at 4.12 eV.", "Up to 11 eV, the mean ε₂, smoothed by 0.1 eV, has a peak of 0.33 at 5.7 eV.", "The shift exceeds the gap that it corrects, so the strength of the absorption near the edge is uncertain. Where that absorption is strong, the index is uncertain too, even at long wavelengths. In a magnet one shift for all transitions is crude, and those within an ion's own shell, which colour many such crystals, are missing. r²SCAN misplaces the f levels of Eu, so the transitions from or to them are unreliable.", "A weaker band lies below the main absorption, and the onset at 1 per μm may be either's.", "The remaining notes are on the crystal's structure and ground state.", "Its Eu has a moment of about 6 μB, which marks it as trivalent, or nearly so. The real trivalent ion has no moment in its ground state, since its orbital moment, which is left out here, cancels its spin. r²SCAN also puts its one empty majority-spin 4f level at or just above the Fermi level, which closes any real gap or makes it far too narrow.", "The magnetic order is undecided, since the lowest states are too close to rank with confidence."]}, "run_times": {"this_property": ["HSE06 single point with band energies (60 atoms, 8 k-points, bands at 5 k-points, spin-polarised): 2.5 min on 32 vCPUs (AMD EPYC).", "r²SCAN single point with independent-particle optics (60 atoms, 60 k-points, 30-point k-mesh for the optics, 459 bands, k·p interpolation between the k-points, spin-polarised): 6.0 min on 16 vCPUs (AMD EPYC).", "r²SCAN single point with independent-particle optics (60 atoms, 60 k-points, 1 k-point for the optics, 144 empty bands, spin-polarised): 9.3 min on 16 vCPUs (AMD EPYC).", "Together these used 5.4 vCPU-hours."]}}